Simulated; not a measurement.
{"formula": "NaFe3(CO3)4", "space_group": "R32", "property": "orbital make-up of the electronic states", "method": {"name": "r²SCAN+U (U = 2.5 eV on Fe), with Löwdin's projections of the states", "program": "our DFT code", "known_error": "In our tests on eleven compounds of Cr to Ni, VASP's U, which acts on other orbitals than our DFT code's, gave the d states 1 to 9 points more of the valence edge, in one made the lowest empty state another band's, and moved the d states' centre up by up to 0.4 eV and the anion's p down by up to 0.6 in the five where those were compared, while another choice of orbitals often changes a share by 10 to 60% of itself."}, "notes": ["Our DFT code projects the states on free atoms' orbitals, made orthogonal by Löwdin's method, and our own script averages over energy, so counts and shares are approximate.", "A shell's centre is the mean energy of the middle 80% of its filled states, over all its element's atoms, and its marks are the means around their 10% and 90% points. Its count includes its share of the bonds, so a formally empty shell has one too.", "What a shell has below the lowest energy that is counted, as in the 2s bands of N, O and F, is left out, so its count can be short.", "Energies are from the Fermi level, and states are counted down to −12 eV. A shell may have gaps between its marks, so its centre is a mean and needn't be a level. Weight in a distant band can pull a mark far out, and the centre too.", "The U lowers the filled states of the shell that it acts on and raises the empty ones, so these figures depend on its size.", "Densities of states are of both spins, and are converged to about 5%, except beside narrow peaks and in dips. Those at the Fermi level are averaged over about 0.1 eV, so beside a steep edge they take in its tail.", "The rest of the states lies in shells that aren't named, such as most elements' outer s, or in no orbital, as between the atoms. Most metals' empty p shells aren't projected on, so their neighbours' counts and shares take in part of that weight.", "The remaining notes are on the crystal's structure and ground state.", "r²SCAN+U can choose the wrong magnetic order, or give one to a crystal that really has none."], "caution": "The crystal's structure or ground state is in some doubt; see the notes after the results.", "structure": {"cell": {"a": 9.534, "c": 7.857}, "sites": [["Na", "3a", 0, 0, 0], ["Fe", "9d", 0.5407, 0, 0], ["C", "3b", 0, 0, 0.5], ["C", "9e", 0.4566, 0, 0.5], ["O", "9e", 0.5932, 0, 0.5], ["O", "9e", 0.8655, 0, 0.5], ["O", "18f", 0.0071, 0.206, 0.1879]], "relaxed_in": "r²SCAN+U (U = 2.5 eV on Fe)", "starting_structure": "a calculated one from the Alexandria database"}, "values": {"filled_shells": {"Fe 3d": {"electrons_per_atom": 6.0, "centre_eV": -4.94, "lower_mark_eV": -7.8, "upper_mark_eV": -1.0}, "C 2p": {"electrons_per_atom": 1.4, "centre_eV": -7.88, "lower_mark_eV": -9.0, "upper_mark_eV": -5.8}, "O 2p": {"electrons_per_atom": 4.9, "centre_eV": -5.07, "lower_mark_eV": -9.4, "upper_mark_eV": -2.2}}, "states_at_the_fermi_level_per_eV_per_atom": 0.43, "mean_states_per_eV_per_atom_in_ranges_from_the_fermi_level": {"−1.5 to 0 eV": 0.1, "−0.3 to 0 eV": 0.34, "0 to 0.3 eV": 0.16, "0 to 1.5 eV": 0.032}, "shares_at_the_fermi_level_percent": {"Fe 3d": 89, "O 2p": 9, "C 2p": 1, "the rest": 1}, "states_at_the_fermi_level_per_eV_per_atom_of_its_element": {"Fe 3d": 2.54, "C 2p": 0.019, "O 2p": 0.066}}, "ground_state": {"method": "r²SCAN+U", "program": "our DFT code", "energy_above_hull_meV_per_atom": 29, "magnetic_order": "antiferromagnetic", "kind_of_order_is_decided_in_this_method": false}, "notes_on_the_results": {"notes": ["Within 1.5 eV of the Fermi level the density of states, per eV and atom and averaged over about 0.1 eV, is highest (0.45) at −0.10 eV. It stays above half of that from −0.23 to +0.13 eV. Within 1.5 eV of the Fermi level it is lowest (0.000) at +1.15 eV.", "The remaining notes are on the crystal's structure and ground state.", "The magnetic order is undecided, since the lowest states are too close to rank with confidence.", "The electrons with a U may settle in several states, and this is the lowest that a search found in this cell.", "The ground state's Fermi level lies about 0.2 eV above a gap of about 1.1 eV, with 4 electrons between them for every 40 atoms, and less than 0.1 eV below a gap of about 2.1 eV, with 2 holes between them for every 40 atoms. A functional without exact exchange, or a high symmetry, can spread out a carrier that the real crystal traps.", "The crystal comes out as a metal with its U, which suits insulators: a U favours moments, and an order of charges or orbitals that would open a gap can be missed."]}, "run_times": {"this_property": ["Our DFT code, r²SCAN+U single point with density of states (40 atoms, 120 k-points, 840-point k-mesh for the density of states, spin-polarised): 12 min on 16 vCPUs (Intel Xeon)."]}}